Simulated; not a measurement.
{"material": "amorphous Ta₇₄Si₂₆ oxide", "nominal_atomic_percent": {"O": 70.33, "Si": 7.72, "Ta": 21.96}, "how_its_cells_were_made": "The learned potential PET-MAD-S 1.6 cooled 6 melts of about 100 atoms (starting temperature 4300 to 4500 K) at 95 to 99 K/ps, with its pressure corrected to DFT's, to 45% of their starting temperature, and then to 300 K in a few ps. VASP, in r²SCAN+rVV10 without spin, then relaxed each glass's atoms and volume at 0 K. Springs kept the hot anions from pairing. So fast a quench leaves more disorder than a real glass has, and the composition may really crystallise or unmix.", "cell": "Number 5 of 6. One cell's values scatter about the glass's.", "atoms_in_the_cell": {"O": 71, "Si": 8, "Ta": 22}, "structure": {"method": "A learned potential's quench, last relaxed in r²SCAN+rVV10 by our DFT code.", "cubic_cell_side_angstrom": 11.471, "positions_angstrom": {"O": [[2.7, 8.15, 4.3], [2.96, 8.44, 8.62], [6.61, 10.84, 11.2], [8.78, 5.58, 2.38], [7.14, 9.83, 7.24], [9.14, 8.58, 6.19], [10.75, 6.01, 0.95], [5.03, 8.19, 6.94], [11.36, 11.02, 11.23], [5.58, 9.75, 4.69], [5.85, 1.78, 11.3], [9.93, 0.19, 1.9], [0.91, 2.1, 10.24], [11.23, 3.67, 8.43], [8.15, 6.45, 11.1], [2.96, 10.08, 6.41], [5.64, 3.34, 1.88], [11.41, 7.52, 10.03], [3.43, 3.91, 5.42], [2.15, 6.75, 1.47], [1.84, 5.72, 4.26], [4.59, 10.66, 8.28], [2.83, 11.07, 10.28], [6.66, 3.03, 6.45], [0.45, 9.89, 3.47], [9.86, 10.79, 5.08], [10.68, 3.39, 0.44], [2.94, 2.23, 3.35], [7.12, 9.43, 1.92], [9.77, 9.07, 2.77], [2.94, 10.9, 3.69], [0.41, 8.73, 0.64], [0.42, 8.84, 5.71], [9.35, 9.35, 11.46], [0.78, 0.36, 5.57], [6.75, 4.81, 3.85], [8.92, 3.11, 2.16], [7.31, 7.46, 4.0], [7.39, 8.68, 9.56], [9.14, 6.94, 8.52], [7.78, 1.5, 4.5], [10.48, 1.61, 3.96], [9.76, 9.78, 8.76], [4.78, 6.69, 9.7], [7.14, 5.37, 9.18], [9.96, 6.98, 4.42], [5.19, 5.43, 7.39], [4.2, 5.18, 3.1], [11.46, 5.11, 6.27], [5.15, 4.39, 10.93], [1.46, 11.34, 1.57], [1.25, 5.2, 10.63], [10.14, 1.71, 6.5], [2.79, 1.7, 0.65], [4.61, 7.78, 2.71], [2.59, 6.03, 7.16], [0.86, 9.91, 9.03], [5.97, 7.92, 0.11], [9.74, 4.83, 10.22], [8.81, 4.15, 7.71], [7.34, 0.85, 1.84], [5.97, 0.5, 6.21], [4.82, 0.1, 1.66], [7.6, 5.99, 6.13], [6.11, 5.82, 1.43], [3.22, 1.37, 5.81], [1.15, 2.89, 6.33], [5.27, 2.23, 4.4], [1.92, 0.65, 7.9], [7.55, 3.88, 0.08], [9.34, 4.25, 5.06]], "Si": [[1.75, 1.37, 6.48], [10.63, 0.71, 5.29], [3.73, 2.49, 4.76], [6.16, 0.51, 0.8], [6.01, 3.31, 0.3], [6.48, 1.8, 5.4], [8.66, 5.87, 9.61], [5.72, 4.78, 2.63]], "Ta": [[9.19, 4.57, 0.86], [3.12, 0.69, 2.29], [8.51, 8.69, 7.96], [10.29, 8.87, 4.7], [8.84, 1.46, 2.89], [6.12, 6.1, 10.98], [5.45, 10.19, 6.64], [1.58, 0.62, 11.17], [8.48, 5.76, 4.27], [10.99, 10.12, 1.8], [7.4, 9.17, 11.41], [4.09, 7.0, 7.98], [1.94, 9.73, 4.85], [0.67, 6.79, 0.18], [6.16, 8.65, 3.3], [1.82, 4.86, 5.93], [6.91, 4.73, 7.23], [10.99, 9.38, 10.19], [3.06, 6.67, 3.08], [0.06, 3.8, 10.24], [2.7, 10.35, 8.44], [10.28, 3.63, 6.69]]}}, "density": {"method": "The volume that VASP's r²SCAN+rVV10 gave after the learned potential's quench.", "known_error": "It was 4% from the measured density (root mean square) in 45 oxide glasses and dense films.", "g_per_cm3": 5.88}, "thermal_conductivity": {"method": "Calculated by the harmonic theory of Allen and Feldman, in r²SCAN+rVV10 without spin, by our plane-wave PAW DFT code. That relaxed the cell's atoms again at its volume, to 0.003 eV/Å, and found its force constants by perturbation theory, at 500 eV and Γ. They were interpolated to 4×4×4 wavevectors, with the long-ranged forces of the Born charges. A mode's diffusivity sums its couplings to the others by the heat flux, and we gave that sum's delta function a Gaussian's standard deviation of 1.2 meV, which is four spacings of the lower half of the modes. The modes have Bose–Einstein statistics, and the structure is frozen at every temperature. Anharmonicity, the long free paths of sound waves, any electrons' heat and a film's interfaces are left out.", "known_error": "It usually reads low, and it failed its check on films. For about 55 bulk oxide glasses at room temperature, it gave a median 0.8 of the measured value, and 0.65 to 1.1 for eight in ten. About a quarter of those were measured as diffusivities, which we multiplied by our own heat capacities. For 19 oxide and nitride films the median was 0.8 too, but that range was 0.5 to 1.6, and it predicted the changes between one laboratory's films no better than assuming none. In–Zn and In–Ga–Zn oxides read 0.45 to 0.75, and no oxide of Hf or Zr could be checked. Other temperatures are nearly unchecked, and the cold values can be much lower still, as Si₃N₄'s was at 100 K.", "at_300_k_w_per_m_k": 0.588, "along_x_y_and_z_at_300_k_w_per_m_k": [0.564, 0.61, 0.591], "by_temperature_w_per_m_k": {"100 K": 0.326, "150 K": 0.426, "200 K": 0.496, "250 K": 0.548, "300 K": 0.588, "400 K": 0.644, "500 K": 0.679, "600 K": 0.702}}, "dielectric_response": {"method": "Perturbation theory in r²SCAN+rVV10 by our DFT code, on a shifted 2×2×2 mesh, with the ions' part from the harmonic modes at Γ. One soft mode can dominate that part in a cell.", "known_error": "These weren't themselves checked against measurements. In 356 oxide cells both constants were a median 2% above those of a method in VASP, whose static constant erred by about 25% against measured oxides. That one was 1.6 to 1.8 times too high for five of nine films with much La or Zr, and only 0.4 to 0.6 of the four highest measured constants, those of Nb₂O₅, SrTa₂O₆, LaLuO₃ and a bismuth borate.", "electronic_dielectric_constant": 3.56, "static_dielectric_constant": 13.5, "mean_born_charges_e": {"O": -2.28, "Si": 3.77, "Ta": 5.99}}, "run_times": ["r²SCAN+rVV10 relaxation, perturbation theory with a field and Allen–Feldman sums in our DFT code (101 atoms): 594 s on 16 vCPUs (AMD EPYC)."]}